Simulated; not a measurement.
{"series": "one dangling bond's passivants (at H93, a dangling bond on Si, backed by two N and one O) in a stack of SiO₂ on Si₃N₄, by the passivant", "what_changes": "the passivant", "about": "These values are gathered from the members' own records, and the series may have further members that aren't given here. A pair of members is compared in the methods that have both. The methods disagree on it if two put it in opposite orders, each by more than any stated margin, and it's otherwise too close to tell if one is within that margin. Signs are counted likewise. A percentage is null where the mean size is within the margin. Agreement between methods doesn't show that they're right.", "quantities": [{"quantity": "the energy that passivation takes up, in eV, with atoms exchanged with their elements and the Fermi level at mid-gap in amorphous Si₃N₄", "methods_and_checks": ["Plane-wave PAW DFT, with waves that fade out about a cutoff of 510 eV and end at 561, the one k-point (¼, ¼, ¼) and 0.01 eV of Gaussian smearing. The meta-GGA r²SCAN and the screened hybrid HSE06 each relaxed all the atoms, at a fixed lattice. The learned potential PET-MAD proposed the forms. Each defect is in its lowest held charge, and a group such as OH is whole unless a note says otherwise. A layer's band edges are calculated apart, in the same functional on a k-mesh, and lined up by the potential at its inner atoms. They are the bulk material's, and lack a thin layer's confinement, though a monolayer's are those of the lone sheet. A crystal's have r²SCAN's shift from spin–orbit coupling, which nothing else has, and a glass's lie in the tails of its bands. Against 10 measured activation energies of H₂'s reaction with dangling bonds and of the H's loss, with zero-point terms, HSE06 was 0.35 eV off on average (16% of their size). That missed our marks, but beat predicting no change between like cases. The others' mean misses were: HISS 0.36 eV (17%), r²SCAN 0.39 eV (18%). At the Si and Ge of a channel, its barriers counted from H₂ in the gas were on average 0.33 eV too low (21%), and its energies to free an H atom 0.48 eV too high (18%). Some of the measured barriers count from H₂ dissolved in the oxide, which could move that first error by 0.1 eV (6%) either way. Those are all in Si, SiGe, SiC or SiO₂, and no other material's, passivant's or step's energy was checked. r²SCAN's anharmonic X–H stretches were on average 2.6% from 12 measured ones, some of them on free surfaces. That failed our check, as it did no better between like cases than predicting no change. Against 10 measured levels of dangling bonds at Si and SiC under SiO₂, HSE06 was 0.58 eV off on average (28% of the gap). That failed our check, as it did no better between like cases than predicting no change. On Si its +1/0 levels were on average 0.31 eV too low (28%), and its 0/−1 levels 0.13 eV too high (12%). On SiC those of a C adatom over a second-layer C, which may not be the measured centre, were 2.01 eV too high (62%). Against 46 measured levels of main-group defects in bulk crystals, placed in the middle of such stacks' channels, HSE06 gave a value for 43, and was 0.13 eV off on average (7% of the gap). That missed our marks, but beat predicting no change between like cases. Against 24 measured levels of transition metals placed likewise, HSE06 was 0.18 eV off on average (13% of the gap). That passed our check. Against 9 measured levels in insulators, which are less surely assigned, HSE06 gave a value for 7, and was 0.54 eV off on average (8% of the insulator's calculated gap), mostly too low. That missed our marks, but beat predicting no change between like cases. Against 36 measured valence offsets at insulators, HSE06 was 0.73 eV off on average (36% of their size), mostly too low. That missed our marks, but beat predicting no change between like cases. HSE06's isotropic hyperfine couplings were a median of 22% from 9 measured ones. That missed our marks, but beat predicting no change between like cases. For SiO₂ on Si₃N₄, the HSE06 barrier for holes from amorphous Si₃N₄ into amorphous SiO₂, as a mean over its interfaces, is 0.28 eV (11%) under one laboratory's measurement. At the nitride's K centre (a dangling bond on Si with three N behind it), HSE06 had the neutral's spin on that Si, as measured, at 6 of 6 sites, and the measured negative U at 2 of 6 sites (with no value at 1). The mean of its two levels was 1.22 eV too low (27% of the gap). This is no independent check. "], "members": [{"member": "Al in place of the Si", "note": "With the passivant: In HSE06 these atoms have left their sites in the clean stack, by up to 1.8 Å: in charge 0, Al265. The energies and levels of such a charge include that rearrangement. With the passivant: In HSE06's charge 0 and −1 the substitute has changed its bonds, so that the defect left the site at which it was made. Such a charge's energies and levels include that rearrangement.", "HSE06": -1.97, "HISS": -1.93, "r²SCAN": -2.0}, {"member": "As in place of the Si", "note": "With the passivant: In HSE06's charge −2 the substitute has changed its bonds, so that the defect left the site at which it was made. Such a charge's energies and levels include that rearrangement.", "HSE06": 1.03, "HISS": 1.17, "r²SCAN": 1.19}, {"member": "B in place of the Si", "HSE06": -1.87, "HISS": -1.86, "r²SCAN": -1.6}, {"member": "Br", "note": "The stack was built round an H atom at this site, so a larger passivant may have less room than one that was there as the insulator grew.", "HSE06": -2.03, "HISS": -2.15, "r²SCAN": -2.15}, {"member": "Cl", "note": "The stack was built round an H atom at this site, so a larger passivant may have less room than one that was there as the insulator grew.", "HSE06": -2.76, "HISS": -2.92, "r²SCAN": -2.88}, {"member": "H", "HSE06": -1.76, "HISS": -1.85, "r²SCAN": -1.64}, {"member": "O", "note": "At mid-gap HSE06 has the charge 0 when bare, and −1 with the passivant. The stack was built round an H atom at this site, so a larger passivant may have less room than one that was there as the insulator grew. In HSE06 the passivant isn't only a cap, as it also bonds to other atoms: in charge −1, Si187. Such a charge's energies aren't those of one bond. ", "HSE06": -4.26, "HISS": -4.51, "r²SCAN": -4.49}, {"member": "P in place of the Si", "note": "With the passivant: In HSE06's charge −2 every held start rebonded, so that the defect left the site at which it was made, or spread into the glass. A level to a charge that stayed includes that rearrangement, which needn't be undone when the carrier returns. With the passivant: In HSE06's charge +2 the defect's rebonding has left Si99 short of a bond, about 6 Å away and 4.4 Å into the amorphous Si₃N₄ from interface 2, Si₃N₄ under SiO₂. A carrier on such an atom counts as staying at the defect, but the place given and the model of the images don't follow it there. ", "HSE06": 0.24, "HISS": 0.32, "r²SCAN": 0.48}, {"member": "S", "note": "At mid-gap HSE06 has the charge 0 when bare, and −1 with the passivant. The stack was built round an H atom at this site, so a larger passivant may have less room than one that was there as the insulator grew. In HSE06 the passivant isn't only a cap, as it also bonds to other atoms: in charge +1, O224. Such a charge's energies aren't those of one bond. With the passivant: In r²SCAN charge +1 lies 1.17 eV lower, by its relaxation alone, once the defect has moved to a site nearby, which isn't counted here.", "HSE06": -0.69, "HISS": -0.7, "r²SCAN": -0.97}, {"member": "Sb in place of the Si", "note": "With the passivant: In HSE06's charge −2 the substitute has changed its bonds, so that the defect left the site at which it was made. Such a charge's energies and levels include that rearrangement.", "HSE06": 1.12, "HISS": 1.3, "r²SCAN": 1.14}], "agreement": {"margin": 0.05, "all methods": {"on_each_member's_sign": {"agree": 10, "disagree": 0}, "on_each_pair's_order": {"agree": 43, "disagree": 0, "too_close_to_tell": 2}}, "HISS against HSE06": {"on_each_member's_sign": {"agree": 10, "disagree": 0}, "on_each_pair's_order": {"agree": 44, "disagree": 0, "too_close_to_tell": 1}, "mean_difference": -0.018, "mean_absolute_difference_as_percent_of_the_mean_size": 6.1, "mean_absolute_difference_in_changes_between_members_as_percent_of_their_mean_size": 8.2}, "r²SCAN against HSE06": {"on_each_member's_sign": {"agree": 10, "disagree": 0}, "on_each_pair's_order": {"agree": 43, "disagree": 0, "too_close_to_tell": 2}, "mean_difference": 0.003, "mean_absolute_difference_as_percent_of_the_mean_size": 9.0, "mean_absolute_difference_in_changes_between_members_as_percent_of_their_mean_size": 11.5}}}, {"quantity": "the level 0/−1 with the passivant, in eV over the valence edge of amorphous Si₃N₄"}, {"quantity": "the level −1/−2 with the passivant, in eV over the valence edge of amorphous Si₃N₄"}, {"quantity": "the binding energy against the free atoms or radicals, in eV, with the Fermi level at mid-gap in amorphous Si₃N₄", "methods_and_checks": ["Plane-wave PAW DFT, with waves that fade out about a cutoff of 510 eV and end at 561, the one k-point (¼, ¼, ¼) and 0.01 eV of Gaussian smearing. The meta-GGA r²SCAN and the screened hybrid HSE06 each relaxed all the atoms, at a fixed lattice. The learned potential PET-MAD proposed the forms. Each defect is in its lowest held charge, and a group such as OH is whole unless a note says otherwise. A layer's band edges are calculated apart, in the same functional on a k-mesh, and lined up by the potential at its inner atoms. They are the bulk material's, and lack a thin layer's confinement, though a monolayer's are those of the lone sheet. A crystal's have r²SCAN's shift from spin–orbit coupling, which nothing else has, and a glass's lie in the tails of its bands. Against 10 measured activation energies of H₂'s reaction with dangling bonds and of the H's loss, with zero-point terms, HSE06 was 0.35 eV off on average (16% of their size). That missed our marks, but beat predicting no change between like cases. The others' mean misses were: HISS 0.36 eV (17%), r²SCAN 0.39 eV (18%). At the Si and Ge of a channel, its barriers counted from H₂ in the gas were on average 0.33 eV too low (21%), and its energies to free an H atom 0.48 eV too high (18%). Some of the measured barriers count from H₂ dissolved in the oxide, which could move that first error by 0.1 eV (6%) either way. Those are all in Si, SiGe, SiC or SiO₂, and no other material's, passivant's or step's energy was checked. r²SCAN's anharmonic X–H stretches were on average 2.6% from 12 measured ones, some of them on free surfaces. That failed our check, as it did no better between like cases than predicting no change. Against 10 measured levels of dangling bonds at Si and SiC under SiO₂, HSE06 was 0.58 eV off on average (28% of the gap). That failed our check, as it did no better between like cases than predicting no change. On Si its +1/0 levels were on average 0.31 eV too low (28%), and its 0/−1 levels 0.13 eV too high (12%). On SiC those of a C adatom over a second-layer C, which may not be the measured centre, were 2.01 eV too high (62%). Against 46 measured levels of main-group defects in bulk crystals, placed in the middle of such stacks' channels, HSE06 gave a value for 43, and was 0.13 eV off on average (7% of the gap). That missed our marks, but beat predicting no change between like cases. Against 24 measured levels of transition metals placed likewise, HSE06 was 0.18 eV off on average (13% of the gap). That passed our check. Against 9 measured levels in insulators, which are less surely assigned, HSE06 gave a value for 7, and was 0.54 eV off on average (8% of the insulator's calculated gap), mostly too low. That missed our marks, but beat predicting no change between like cases. Against 36 measured valence offsets at insulators, HSE06 was 0.73 eV off on average (36% of their size), mostly too low. That missed our marks, but beat predicting no change between like cases. HSE06's isotropic hyperfine couplings were a median of 22% from 9 measured ones. That missed our marks, but beat predicting no change between like cases. For SiO₂ on Si₃N₄, the HSE06 barrier for holes from amorphous Si₃N₄ into amorphous SiO₂, as a mean over its interfaces, is 0.28 eV (11%) under one laboratory's measurement. At the nitride's K centre (a dangling bond on Si with three N behind it), HSE06 had the neutral's spin on that Si, as measured, at 6 of 6 sites, and the measured negative U at 2 of 6 sites (with no value at 1). The mean of its two levels was 1.22 eV too low (27% of the gap). This is no independent check. "], "members": [{"member": "Br", "note": "The stack was built round an H atom at this site, so a larger passivant may have less room than one that was there as the insulator grew.", "HSE06": 3.16, "HISS": 3.21, "r²SCAN": 3.3}, {"member": "Cl", "note": "The stack was built round an H atom at this site, so a larger passivant may have less room than one that was there as the insulator grew.", "HSE06": 4.07, "HISS": 4.13, "r²SCAN": 4.18}, {"member": "H", "HSE06": 4.02, "HISS": 4.11, "r²SCAN": 3.97}, {"member": "O", "note": "At mid-gap HSE06 has the charge 0 when bare, and −1 with the passivant. The stack was built round an H atom at this site, so a larger passivant may have less room than one that was there as the insulator grew. In HSE06 the passivant isn't only a cap, as it also bonds to other atoms: in charge −1, Si187. Such a charge's energies aren't those of one bond. ", "HSE06": 6.97, "HISS": 7.04, "r²SCAN": 7.31}, {"member": "S", "note": "At mid-gap HSE06 has the charge 0 when bare, and −1 with the passivant. The stack was built round an H atom at this site, so a larger passivant may have less room than one that was there as the insulator grew. In HSE06 the passivant isn't only a cap, as it also bonds to other atoms: in charge +1, O224. Such a charge's energies aren't those of one bond. With the passivant: In r²SCAN charge +1 lies 1.17 eV lower, by its relaxation alone, once the defect has moved to a site nearby, which isn't counted here.", "HSE06": 3.53, "HISS": 3.39, "r²SCAN": 3.92}], "agreement": {"margin": 0.05, "all methods": {"on_each_member's_sign": {"agree": 5, "disagree": 0}, "on_each_pair's_order": {"agree": 8, "disagree": 0, "too_close_to_tell": 2}}, "HISS against HSE06": {"on_each_member's_sign": {"agree": 5, "disagree": 0}, "on_each_pair's_order": {"agree": 9, "disagree": 0, "too_close_to_tell": 1}, "mean_difference": 0.026, "mean_absolute_difference_as_percent_of_the_mean_size": 1.9, "mean_absolute_difference_in_changes_between_members_as_percent_of_their_mean_size": 5.9}, "r²SCAN against HSE06": {"on_each_member's_sign": {"agree": 5, "disagree": 0}, "on_each_pair's_order": {"agree": 8, "disagree": 0, "too_close_to_tell": 2}, "mean_difference": 0.186, "mean_absolute_difference_as_percent_of_the_mean_size": 4.7, "mean_absolute_difference_in_changes_between_members_as_percent_of_their_mean_size": 13.6}}}, {"quantity": "the level +1/0 with the passivant, in eV over the valence edge of amorphous Si₃N₄"}]}